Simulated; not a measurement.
{"formula": "Ba2TaMoN5", "space_group": "Cmc2_1", "property": "orbital make-up of the electronic states", "method": {"name": "r²SCAN, with Löwdin's projections of the states", "program": "our DFT code", "known_error": "In our tests on 61 crystals, our DFT code and VASP agreed within 0.05 eV on a centre and 1 point on a share nine times in ten, but another choice of orbitals often changes a share by 10 to 60% of itself, and typically moves a centre by 0.1 eV, or by 0.3 for an early metal's d and 0.7 for a metal's p."}, "notes": ["Our DFT code projects the states on free atoms' orbitals, made orthogonal by Löwdin's method, and our own script averages over energy, so counts and shares are approximate.", "A shell's centre is the mean energy of the middle 80% of its filled states, over all its element's atoms, and its marks are the means around their 10% and 90% points. Its count includes its share of the bonds, so a formally empty shell has one too.", "What a shell has below the lowest energy that is counted, as in the 2s bands of N, O and F, is left out, so its count can be short.", "Energies are from the valence-band top, and states are counted down to −12 eV, or −17 for Ba 5p. A shell may have gaps between its marks, so its centre is a mean and needn't be a level. Weight in a distant band can pull a mark far out, and the centre too.", "The shares of the highest filled and the lowest empty state are means over any states that are degenerate with them. Those within 0.3 eV can differ, since a flatter band nearby can outweigh that state.", "The rest of the states lies in shells that aren't named, such as most elements' outer s, or in no orbital, as between the atoms. Most metals' empty p shells aren't projected on, so their neighbours' counts and shares take in part of that weight.", "The empty d shell of Ba is projected on for the shares, and not for the counts.", "The d shell of Ba is wide enough to take in part of the neighbours' states, so its weight in the filled states can be too high.", "These states are calculated without spin–orbit coupling, which would split Ba 5p and Ta 5d.", "The remaining notes are on the crystal's structure and ground state.", "The gap in r²SCAN is typically 20 to 30% too narrow, by our tests."], "structure": {"cell": {"a": 3.35, "b": 15.751, "c": 11.41}, "sites": [["Ba", "4a", 0, 0.1168, 0], ["Ba", "4a", 0, 0.1358, 0.3551], ["Ta", "4a", 0, 0.2138, 0.6427], ["Mo", "4a", 0, 0.4417, 0.2312], ["N", "4a", 0, 0.0382, 0.6513], ["N", "4a", 0, 0.2932, 0.0395], ["N", "4a", 0, 0.3274, 0.2765], ["N", "4a", 0, 0.3282, 0.6722], ["N", "4a", 0, 0.4968, 0.3649]], "relaxed_in": "r²SCAN", "starting_structure": "a calculated one from the Alexandria database"}, "values": {"filled_shells": {"Ba 5p": {"electrons_per_atom": 5.9, "centre_eV": -11.68, "lower_mark_eV": -13.6, "upper_mark_eV": -10.2}, "Ta 5d": {"electrons_per_atom": 2.9, "centre_eV": -2.73, "lower_mark_eV": -5.7, "upper_mark_eV": -1.3}, "Mo 4d": {"electrons_per_atom": 3.9, "centre_eV": -4.03, "lower_mark_eV": -5.0, "upper_mark_eV": -2.3}, "N 2p": {"electrons_per_atom": 4.2, "centre_eV": -2.23, "lower_mark_eV": -4.4, "upper_mark_eV": -0.5}}, "shares_within_0.3_eV_of_the_valence_band_top_percent": {"N 2p": 86, "Ba 5d": 8, "Ta 5d": 1, "Mo 4d": 1, "the rest": 5}, "shares_within_0.3_eV_of_the_conduction_band_bottom_percent": {"Mo 4d": 57, "N 2p": 23, "Ba 5d": 11, "Ta 5d": 4, "the rest": 6}, "shares_of_the_highest_filled_state_percent": {"N 2p": 89, "Ba 5d": 5, "Ta 5d": 1, "the rest": 5}, "shares_of_the_lowest_empty_state_percent": {"Mo 4d": 59, "N 2p": 18, "Ba 5d": 14, "Ta 5d": 4, "the rest": 5}}, "ground_state": {"method": "r²SCAN", "program": "our DFT code", "energy_above_hull_meV_per_atom": 60, "magnetic_order": "none"}, "notes_on_the_results": {"notes": ["The highest energy at which Ba 5p holds most of the states is −10.40 eV, and the next band begins 5.05 eV above that."]}, "run_times": {"this_property": ["Our DFT code, r²SCAN single point with density of states, 2 runs (18 atoms, 192 k-points, 1,445-point k-mesh for the density of states): 99 s to 1.8 min each on 16 vCPUs (AMD EPYC).", "Of these, the runs added for the analysis of the shells (methods run: r²SCAN) used 26 vCPU-minutes.", "Of these, the runs added for the analysis of the band edges (methods run: r²SCAN) used 29 vCPU-minutes.", "A calculation may also rest on runs that weren't added for it."]}}